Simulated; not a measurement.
{"formula": "Rb2K3TlF6", "space_group": "C2/m", "property": "orbital make-up of the electronic states", "method": {"name": "r²SCAN, with Löwdin's projections of the states", "program": "our DFT code", "known_error": "In our tests on 61 crystals, our DFT code and VASP agreed within 0.05 eV on a centre and 1 point on a share nine times in ten, but another choice of orbitals often changes a share by 10 to 60% of itself, and typically moves a centre by 0.1 eV, or by 0.3 for an early metal's d and 0.7 for a metal's p."}, "notes": ["Our DFT code projects the states on free atoms' orbitals, made orthogonal by Löwdin's method, and our own script averages over energy, so counts and shares are approximate.", "A shell's centre is the mean energy of the middle 80% of its filled states, over all its element's atoms, and its marks are the means around their 10% and 90% points. Its count includes its share of the bonds, so a formally empty shell has one too.", "What a shell has below the lowest energy that is counted, as in the 2s bands of N, O and F, is left out, so its count can be short.", "Energies are from the valence-band top, and states are counted down to −12 eV, or −17 for Rb 4p, K 3p and Tl 6s. A shell may have gaps between its marks, so its centre is a mean and needn't be a level. Weight in a distant band can pull a mark far out, and the centre too.", "The shares of the highest filled and the lowest empty state are means over any states that are degenerate with them. Those within 0.3 eV can differ, since a flatter band nearby can outweigh that state.", "The rest of the states lies in shells that aren't named, such as most elements' outer s, or in no orbital, as between the atoms. Most metals' empty p shells aren't projected on, so their neighbours' counts and shares take in part of that weight.", "These states are calculated without spin–orbit coupling, which would split Rb 4p and Tl 6p.", "The remaining notes are on the crystal's structure and ground state.", "Without spin–orbit coupling, the gap in r²SCAN of a halide of Tl or Pb is typically about 10% too narrow.", "With spin–orbit coupling a gap in r²SCAN is usually too narrow, so it needn't be nearer the real one than the gap without."], "values": {"filled_shells": {"Rb 4p": {"electrons_per_atom": 5.9, "centre_eV": -8.64, "lower_mark_eV": -8.9, "upper_mark_eV": -8.5}, "K 3p": {"electrons_per_atom": 6.0, "centre_eV": -11.11, "lower_mark_eV": -11.2, "upper_mark_eV": -11.0}, "Tl 6s": {"electrons_per_atom": 1.8, "centre_eV": -2.61, "lower_mark_eV": -4.2, "upper_mark_eV": -0.1}, "Tl 6p": {"electrons_per_atom": 0.5, "centre_eV": -2.33, "lower_mark_eV": -6.6, "upper_mark_eV": -1.9}, "F 2p": {"electrons_per_atom": 5.8, "centre_eV": -1.75, "lower_mark_eV": -2.2, "upper_mark_eV": -1.4}}, "shares_within_0.3_eV_of_the_valence_band_top_percent": {"F 2p": 58, "Tl 6s": 38, "Tl 6p": 1, "the rest": 3}, "shares_within_0.3_eV_of_the_conduction_band_bottom_percent": {"Tl 6p": 78, "F 2p": 11, "Tl 6s": 1, "the rest": 10}, "shares_of_the_highest_filled_state_percent": {"F 2p": 55, "Tl 6s": 44, "the rest": 1}, "shares_of_the_lowest_empty_state_percent": {"Tl 6p": 78, "F 2p": 11, "the rest": 11}}, "structure": {"cell": {"a": 16.856, "b": 3.854, "c": 7.754, "beta": 103.48}, "sites": [["Rb", "4i", 0.3336, 0, 0.1679], ["K", "2a", 0, 0, 0], ["K", "4i", 0.3341, 0, 0.6664], ["Tl", "2c", 0, 0, 0.5], ["F", "4i", 0.1631, 0, 0.0917], ["F", "4i", 0.1691, 0, 0.5738], ["F", "4i", 0.4967, 0, 0.7578]], "relaxed_in": "r²SCAN", "starting_structure": "a calculated one from the Alexandria database"}, "ground_state": {"method": "r²SCAN", "program": "our DFT code", "energy_above_hull_meV_per_atom": 12, "magnetic_order": "none"}, "notes_on_the_results": {"notes": ["The highest energy at which Rb 4p holds most of the states is −8.33 eV, and the next band begins 4.10 eV above that. The highest energy at which K 3p holds most of the states is −10.93 eV, and the next band begins 1.55 eV above that."]}, "run_times": {"this_property": ["Our DFT code, r²SCAN single point with density of states (12 atoms, 196 k-points, 1,800-point k-mesh for the density of states): 70 s on 16 vCPUs (Intel Xeon)."]}}